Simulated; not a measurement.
{"title": "Electromigration: the electrons' wind on dissolved Si as it jumps into a vacancy of Ir", "method": "Plane-wave PAW DFT, at 570 eV with a Fermi–Dirac smearing of 0.1 eV and no spin–orbit coupling, in a cell of 64 sites at the cold lattice. r²SCAN relaxed this named jump's ends, from shaken starts, and its path, by a nudged elastic band of five images, and searched its start and top for lower electronic states. Other routes through the crystal weren't searched here. On a spline through that band, and with no further relaxation, 9 images (half of them by symmetry) gave self-consistent Hamiltonians on 5×5×5 k-points, which the program projected on s, p and d orbitals on 2×2×2. The highest energy is that of a parabola through the top three. The wind is from our own script, and not from that program. It sets each Hamiltonian into the infinite crystal, solves for the scattered waves at the Fermi level (broadened by 0.06 eV) to all orders, fills them as a current would with one relaxation time for all, and sums their work on the atom and its yielding neighbours. Between images it interpolates the Hamiltonians by a cubic, and takes more points of that wherever the force peaks. PBEsol, RPBE and LAK take the same path, scaled to each one's own volume of the crystal, and start from the same spin state. This is a jump in the bulk, whereas atoms in a thin line mostly move along its boundaries and faces. LAK's energies aren't given.", "our tests": "From cells of 64 sites to ones of 108 or 125, r²SCAN's K changed by 1 to 11% for the own atoms of Al, Cu and Mo, by 9 µΩ·cm (over half of a value near zero) for Rh's, and by 40% for Ni in NiAl. From about 100 sites to twice as many, it changed by 7% for that jump and by 4% for one of Al in CuAl2. Twice as many images changed it by 2% or less for Mn in Cu and Nb in Al3Nb, by 3 and 12 µΩ·cm (17% and nearly all, of values near zero) for Ir in IrAl and Rh in RhSi, and by 6 to 48% for Co in Cu, Rh, Ir, W and Co2Si, whose electronic state seems to switch on the way. A band of 11 images changed it by at most 5% in five crooked jumps, and twice the broadening raised Mo's by 11%. On unrelaxed jumps in PBEsol, a rough second route through the program's own linear response gave the force at the top within about 15% in Cu and Al and 35% in Mo. The single relaxation time is untested, and matters most where electrons and holes nearly cancel.", "lab check": "This method missed its lab check. Against 14 firmly measured effective charges times resistivities, nearly all in noble or simple metals, the main method had the wrong sign in 1 (sodium, whose cold cell distorted), and erred by a factor of 1.7 on average, with a wrong sign counted as tenfold. Against 14 less certain ones it had the wrong sign in 4, and the factor was 3.3. In transition metals its sign was wrong in 3 of 4. Most measurements include the direct force, and laboratories differ severalfold. We found none for Ru, Mo, Rh, Ir, W or a compound.", "host": {"formula": "Ir", "structure": "fcc", "space group": "Fm-3m (225)", "a, b and c in r²SCAN, Å": [3.846, 3.846, 3.846]}, "jump": {"sites": "from the Ir site to another", "length, Å": 2.72, "in units of a, b and c": [0.0, 0.5, 0.5]}, "result": {"about": "K is the current's work over the whole jump, divided by the jump's length, the charge e and the current density. It's negative where the atom is pushed along the electrons' flow, towards the anode, and K over the metal's resistivity is the wind's part of this jump's effective charge Z*. The field's direct force isn't in it. An element's measured Z* combines all the jumps that carry it through the crystal, and a solute's also has the flow of vacancies around it.", "the wind's coefficient K, in µΩ·cm, for a current along the jump": {"r²SCAN": 53, "PBEsol": 53, "RPBE": 53, "LAK": 51}, "K with the Fermi level 0.05 eV lower and higher, in r²SCAN": [54, 52], "direction": "As calculated, with the current along the jump, the wind pushes it against the electrons' flow in each method, and their range is 4% of their mean. K's real sign may be the opposite, since this method often had the wrong sign against the few, uncertain measurements in transition metals.", "the size of its mean force at 10 MA/cm², in r²SCAN, eV/µm": 0.053, "the highest energy over the start, with no current, eV": {"r²SCAN": 0.18, "PBEsol": 0.27, "RPBE": 0.16}, "rates": {"about": "The common logarithm of (kT/h) exp(−E/kT), per second, for this jump once the vacancy is there, with the highest energy as E. The prefactor is assumed, so it may be a power of ten or two off. In our tests, larger cells changed such barriers by up to 7%, or by up to about 2.5 powers of ten at 105 °C.", "105 °C": {"r²SCAN": 10.5, "PBEsol": 9.3, "RPBE": 10.8}, "400 °C": {"r²SCAN": 11.8, "PBEsol": 11.1, "RPBE": 11.9}}}, "along the path, in r²SCAN": {"the atom's progress along the jump at each image, Å": [0.11, 0.42, 0.73, 1.05, 1.36, 1.67, 1.99, 2.3, 2.61], "energy at each image, eV": [0.0, 0.05, 0.13, 0.17, 0.18, 0.17, 0.13, 0.05, 0.0], "K in each stretch between images, µΩ·cm": [200, 93, -3, -58, -58, -3, 93, 200], "its nearest atoms in r²SCAN, Å": {"at the start": ["3 Ir at 2.64", "1 Ir at 2.65", "2 Ir at 2.70", "1 Ir at 2.76", "4 Ir at 2.77"], "at the top": ["4 Ir at 2.36"]}, "the whole defect's resistivity, µΩ·cm per at.%": {"by our script, with Ziman's formula, along the jump": {"at the start": 6.15, "at the middle image": 6.04}}}, "series": ["The electrons' wind on dissolved Si in conductors for wiring", "The electrons' wind on atoms that jump 2.72 Å into a vacancy of Ir"], "structures, in r²SCAN": {"crystal": {"primitive vectors, Å": [[0.0, 1.9228, 1.9228], [1.9228, 0.0, 1.9228], [1.9228, 1.9228, 0.0]], "atoms, Å": ["Ir 0 0 0"], "supercell, in primitive vectors": [[4, 0, 0], [0, 4, 0], [0, 0, 4]]}, "the jump's two sites, Å": [[0.0, 0.0, 0.0], [0.0, 1.9228, 1.9228]], "the atom and its nearest at the start, from its first site": ["Si -0.001 0.076 0.075", "Ir -1.905 0.012 1.908", "Ir -1.905 1.908 0.012", "Ir 1.905 1.908 0.012", "Ir 1.905 0.011 1.908", "Ir 0 1.921 -1.9", "Ir -0.001 -1.9 1.921", "Ir 0 -1.876 -1.876", "Ir -1.925 -1.919 0.001", "Ir -1.925 0.001 -1.92", "Ir 1.925 0.001 -1.919", "Ir 1.924 -1.919 0.002", "Ir 0.001 3.829 0.013", "Ir 0 0.013 3.829", "Ir -3.836 0.001 0.001", "Ir 3.837 0.001 0.001", "Ir 0 -3.832 -0.002", "Ir 0 -0.003 -3.833"], "the atom and its nearest at the top, from its first site": ["Si 0 0.963 0.963", "Ir 1.933 1.925 -0.001", "Ir 1.933 -0.002 1.925", "Ir -1.933 -0.002 1.924", "Ir -1.933 1.925 -0.002", "Ir 0 0.004 3.838", "Ir 0.001 3.839 0.004", "Ir -0.001 -1.916 1.919", "Ir 0 1.919 -1.916", "Ir 1.913 3.838 1.932", "Ir -1.913 1.932 3.838", "Ir -1.913 3.838 1.932", "Ir 1.913 1.932 3.839", "Ir -1.913 -1.915 -0.009", "Ir 1.913 -0.01 -1.915", "Ir 1.913 -1.915 -0.009", "Ir -1.913 -0.01 -1.916", "Ir 0 3.824 3.823", "Ir 0 -1.901 -1.9"]}, "run_times": ["r²SCAN relaxation of the perfect crystal (1 atoms): 4 s on 8 vCPUs (AMD EPYC).", "r²SCAN relaxations and nudged elastic band in the DFT code (63 atoms): 2,499 s on 16 vCPUs (AMD EPYC).", "r²SCAN single points along a jump, with their models in local orbitals, in the DFT code (63 atoms): 1,672 s on 16 vCPUs (Intel Xeon).", "PBEsol stresses of the perfect crystal, for its volume, in the DFT code (1 atoms): 7 s on 8 vCPUs (AMD EPYC).", "PBEsol single points along a jump, with their models in local orbitals, in the DFT code (63 atoms): 1,089 s on 16 vCPUs (Intel Xeon 6975P-C).", "RPBE stresses of the perfect crystal, for its volume, in the DFT code (1 atoms): 7 s on 8 vCPUs (AMD EPYC).", "RPBE single points along a jump, with their models in local orbitals, in the DFT code (63 atoms): 1,256 s on 16 vCPUs (Intel Xeon Platinum 8488C).", "LAK stresses of the perfect crystal, for its volume, in the DFT code (1 atoms): 8 s on 8 vCPUs (AMD EPYC).", "LAK single points along a jump, with their models in local orbitals, in the DFT code (63 atoms): 1,536 s on 16 vCPUs (Intel Xeon).", "r²SCAN residual resistivity in the DFT code (63 atoms): 143 s on 16 vCPUs (AMD EPYC)."]}